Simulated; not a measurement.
{"formula": "AuGe5Se4", "space_group": "I4/mmm", "property": "Bader charges", "method": {"name": "r²SCAN, with Bader's analysis of the density", "program": "our DFT code", "known_error": "In our tests on over 100 crystals, our DFT code's and VASP's mean charges of an element differed by 0.01 e in the median, and by about 0.3 e at most, in perchlorates, where our DFT code's match a calculation with all the electrons."}, "notes": ["Sites are numbered by element in the order of the structure's list, and are given only where an element's atoms differ by 0.05 e or more.", "A Bader charge is not an oxidation state: in a salt it's usually smaller, and in an alloy it also counts how the atoms share the space.", "Our own script averages the atoms' charges, and gives any maximum of the density on a bond between two like atoms of a non-metal or metalloid to those atoms.", "Electrons between the atoms, as in an electride, count as an atom's unless the density has a maximum there.", "The values leave out spin–orbit coupling."], "values": {"mean_charges_e": {"Au": -0.53, "Ge": 0.66, "Se": -0.69}, "charges_of_unlike_sites_e": {"Ge1": 0.52, "Ge2": 0.68, "Ge3": 0.71}, "mean_basin_volumes_Å3": {"Au": 24.5, "Ge": 17.5, "Se": 25.3}}, "structure": {"cell": {"a": 3.918, "c": 27.746}, "sites": [["Au", "2a", 0, 0, 0], ["Ge", "2b", 0, 0, 0.5], ["Ge", "4e", 0, 0, 0.0956], ["Ge", "4e", 0, 0, 0.2999], ["Se", "4e", 0, 0, 0.1989], ["Se", "4e", 0, 0, 0.3982]], "relaxed_in": "r²SCAN", "starting_structure": "a calculated one from the Alexandria database"}, "ground_state": {"method": "r²SCAN", "program": "our DFT code", "energy_above_hull_meV_per_atom": 125, "magnetic_order": "none"}, "run_times": {"this_property": ["Our DFT code, r²SCAN single point with Bader charges (10 atoms, 400 k-points): 24 s on 4 vCPUs (AMD EPYC)."]}}